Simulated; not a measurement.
{"formula": "C14H20N2O2", "space_group": "P2_1/c", "property": "electric field gradients and quadrupole couplings", "method": {"name": "r²SCAN+rVV10", "program": "dft", "known_error": "In our tests on 74 crystals, 83 quadrupole couplings of various elements lay typically 10% from the measured ones, and within 25% four times in five, though small ones can be far off."}, "notes": ["The gradients are for atoms at rest. Vzz is the tensor's principal value of largest size. A coupling is the size of eQVzz/h, for the isotope's tabulated quadrupole moment Q (Stone, IAEA, INDC(NDS)-0833, 2021). A site's number counts its element's sites in the structure's order.", "Our tests had no ²H, and no ¹⁴N in a molecule. Where water or a CH₃, NH₃ or NH₄ group turns, a measured coupling is an average, and can be far smaller.", "The remaining notes are on the crystal's structure and ground state.", "In a crystal of molecules, the gap in r²SCAN+rVV10 was typically 35 to 45% narrower than by G₀W₀ in our tests."], "caution": "Some of these results are doubtful; see the notes after them.", "values": {"sites": {"C1": {"Vzz_1e21_V_per_m2": 3.62, "asymmetry": 0.16}, "C2": {"Vzz_1e21_V_per_m2": 2.64, "asymmetry": 0.37}, "C3": {"Vzz_1e21_V_per_m2": 3.7, "asymmetry": 0.3}, "C4": {"Vzz_1e21_V_per_m2": 2.31, "asymmetry": 0.13}, "C5": {"Vzz_1e21_V_per_m2": 2.19, "asymmetry": 0.13}, "C6": {"Vzz_1e21_V_per_m2": -2.46, "asymmetry": 0.46}, "C7": {"Vzz_1e21_V_per_m2": 2.21, "asymmetry": 0.18}, "H1": {"Vzz_1e21_V_per_m2": 2.62, "asymmetry": 0.07, "isotope": "2H", "quadrupole_coupling_size_MHz": 0.181, "highest_NQR_line_MHz": 0.139}, "H2": {"Vzz_1e21_V_per_m2": 2.66, "asymmetry": 0.07, "isotope": "2H", "quadrupole_coupling_size_MHz": 0.184, "highest_NQR_line_MHz": 0.141}, "H3": {"Vzz_1e21_V_per_m2": 2.62, "asymmetry": 0.06, "isotope": "2H", "quadrupole_coupling_size_MHz": 0.181, "highest_NQR_line_MHz": 0.138}, "H4": {"Vzz_1e21_V_per_m2": 2.75, "asymmetry": 0.07, "isotope": "2H", "quadrupole_coupling_size_MHz": 0.19, "highest_NQR_line_MHz": 0.146}, "H5": {"Vzz_1e21_V_per_m2": 2.8, "asymmetry": 0.08, "isotope": "2H", "quadrupole_coupling_size_MHz": 0.194, "highest_NQR_line_MHz": 0.149}, "H6": {"Vzz_1e21_V_per_m2": 2.58, "asymmetry": 0.07, "isotope": "2H", "quadrupole_coupling_size_MHz": 0.178, "highest_NQR_line_MHz": 0.137}, "H7": {"Vzz_1e21_V_per_m2": 2.68, "asymmetry": 0.07, "isotope": "2H", "quadrupole_coupling_size_MHz": 0.186, "highest_NQR_line_MHz": 0.142}, "H8": {"Vzz_1e21_V_per_m2": 2.58, "asymmetry": 0.05, "isotope": "2H", "quadrupole_coupling_size_MHz": 0.178, "highest_NQR_line_MHz": 0.135}, "H9": {"Vzz_1e21_V_per_m2": 2.83, "asymmetry": 0.09, "isotope": "2H", "quadrupole_coupling_size_MHz": 0.196, "highest_NQR_line_MHz": 0.151}, "H10": {"Vzz_1e21_V_per_m2": 2.74, "asymmetry": 0.04, "isotope": "2H", "quadrupole_coupling_size_MHz": 0.19, "highest_NQR_line_MHz": 0.144}, "O": {"Vzz_1e21_V_per_m2": -18.8, "asymmetry": 0.82, "isotope": "17O", "quadrupole_coupling_size_MHz": 11.6, "highest_NQR_line_MHz": 3.17}, "N": {"Vzz_1e21_V_per_m2": -10.8, "asymmetry": 0.04, "Vzz_axis": "at 74° to its shortest bond (to C)", "isotope": "14N", "quadrupole_coupling_size_MHz": 5.34, "highest_NQR_line_MHz": 4.07}}}, "structure": {"cell": {"a": 6.721, "b": 8.019, "c": 11.122, "beta": 91.86}, "sites": [["C", "4e", 0.0209, -0.0038, 0.1763], ["C", "4e", 0.0766, 0.5075, 0.2035], ["C", "4e", 0.2513, 0.6139, 0.4227], ["C", "4e", 0.3334, 0.0976, 0.515], ["C", "4e", 0.361, 0.6323, 0.3067], ["C", "4e", 0.397, 0.5058, 0.1103], ["C", "4e", 0.4334, 0.1038, 0.4078], ["H", "4e", 0.0135, 0.124, 0.867], ["H", "4e", 0.028, 0.0993, 0.6498], ["H", "4e", 0.0262, 0.6215, 0.1564], ["H", "4e", 0.1821, 0.0071, 0.1891], ["H", "4e", 0.206, 0.1788, 0.5249], ["H", "4e", 0.2866, 0.4924, 0.4644], ["H", "4e", 0.2953, 0.7136, 0.4847], ["H", "4e", 0.3402, 0.7602, 0.2717], ["H", "4e", 0.3796, 0.1909, 0.3396], ["H", "4e", 0.48, 0.1166, 0.1729], ["O", "4e", 0.0421, 0.6264, 0.4025], ["N", "4e", 0.2944, 0.5079, 0.2188]], "relaxed_in": "r²SCAN+rVV10", "starting_structure": "a measured one from the Crystallography Open Database"}, "ground_state": {"method": "r²SCAN+rVV10", "program": "dft", "energy_above_hull_meV_per_atom": 185, "magnetic_order": "none"}, "notes_on_the_results": {"notes": ["Among the atoms of N, Vzz lies along 2 different directions.", "By Löwdin's projections, N's p orbital along the axis of Vzz holds 1.67 electrons, and the two across it 1.14 each on average. These counts move charge from anions to cations, so they compare only between sites with like neighbours, and to about 0.03 electron. In our tests such counts followed large changes of a gradient, but not always those of about 10%.", "Where the asymmetry is near 1, Vzz's sign and axis say little.", "The remaining notes are on the crystal's structure and ground state.", "Its volume ends 5% smaller than in the measured structure from which it began. The calculation leaves out thermal and zero-point expansion."]}, "run_times": {"this_property": ["r²SCAN+rVV10 single point with electric field gradients (76 atoms, 72 k-points): 23 s on 16 vCPUs (AMD EPYC).", "r²SCAN+rVV10 single point (76 atoms, 72 k-points): 34 s on 16 vCPUs (AMD EPYC).", "Together these used 15 vCPU-minutes."]}}